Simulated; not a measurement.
{"material": "amorphous Al₀.₇Ta₀.₃O₁.₈ on monolayer MoTe₂", "family": "amorphous insulators on monolayer channels", "design": {"channel": "MoTe2", "host": "Al", "guest": "Ta", "share": 0.3, "nitrogen": 0}, "what": "band alignment of amorphous Al₀.₇Ta₀.₃O₁.₈ and monolayer MoTe₂, as the mean of 14 stacks", "method": "A stack is periodic, with one perfect trigonal prismatic sheet of 12 formula units between the two faces of a film of the insulator. The film was melted and quenched alone by the learned potential PET-MAD, with every mass set to 25 u, and four hydrogens on each face, which extra anions balance (two H₂O in an oxide). Restraints kept it within 21 Å, the anions apart, and each hydrogen on an anion near its face. That potential, with D3's dispersion, laid the sheet on the film and set the stack's height. Then r²SCAN+rVV10 relaxed its atoms for up to about eight steps at Γ, and r²SCAN at one other k-point lined up the sheet and the film's middle by the potentials at their atoms. The insulator's edges are medians over 6 cells of the glass alone, which PET-MAD quenched and r²SCAN relaxed. They are from PBE0 with 1/ε∞ of exact exchange, in one snapshot of PET-MAD's zero-point and 300 K vibrations. The sheet is cut from the 2H crystal, as r²SCAN+rVV10 relaxes that. Its edges are the free sheet's in HSE06, each moved as spin–orbit coupling moves r²SCAN's. The code is our DFT code, but for the crystal, the spin–orbit shifts and the glass's ε∞, which are VASP's. VASP is version 6.6.1, in our patched build r9 for the channel, and our patched build r10 for the permittivity. Stacks and cells of the glass are tested by their structures, with limits of our own, and those that fail are left out of the means. A stack fails if its film flew apart in the melt, if its film is polarised, if it holds a molecule of N₂, or if it partly crystallised. A cell of the glass fails for either of the last two reasons, and also counts as partly crystallised if neighbouring cations' bond-order vectors q₆ overlap by over 0.5 on average. One with a bond between two anions is also run in r²SCAN on 2×2×2 k-points, and fails unless it has a gap of at least 0.5 eV there. Any that fail several tests are counted under only one. The method's own check against measurements was made without these tests. A film counts as polarised if its ions' formal charges, such as −2 for O, add up to a dipole of over 15 e Å, or if its potential varies by over 1 eV with depth. That potential is r²SCAN's at the atoms, less the bulk glass's, averaged over each of six layers 3 Å deep, and without the part that the two surfaces share in the median of this design's films. In 6 of the 6 cells of the glass that count, the conduction edge passes over a different number of empty levels in the snapshot than at rest, so its shift with the vibrations is partly a change of level. PET-MAD gives forces in two ways, as the gradient of its energy and by a quicker direct prediction, which needn't agree with it. The glass alone was quenched with the gradient. The stacks, and the glasses in the method's own check against measurements, were quenched with the direct forces. The optical permittivity is from r²SCAN in VASP.", "check_against_measurements": {"summary": "This method failed its check, against 20 barriers for holes by photoemission on MoS₂ and WS₂ of one or more layers. A change of insulator was 1.31 eV off (root mean square), where 0.5 was allowed and predicting no change gives 1.28. The values were 1.0 eV off, and the worst, one each of TiO₂ and ZnO, 2.5 eV. Three changes of channel on silica were 0.95 eV off, against 0.57. Six conduction edges by internal photoemission were from 0.4 eV too low to 1.4 eV too high. These figures are from before hydrogen was tethered to the anions in the melt. The channel's gap, which the barrier for electrons subtracts, is unchecked, as are the density, the permittivity and the bonds.", "properties": {}}, "caveats": ["A stack has a gap if r²SCAN gives it over 0.3 eV at its one k-point. The others are averaged in, and the mean is unsound if they are the majority.", "By our own rule, a cell is partly crystallised if its cations' strongest Bragg peak is over half a perfect crystal's. Glassy ones have 0.15 to 0.4 of it, and some lie between.", "The hybrid's gaps of these glasses can miss those of real films by about 2 eV either way. Silica's is 9.9 eV against a measured 8.9 (Afanas'ev and Stesmans, 2000).", "The quick quench leaves defects in some films, such as molecules of water, or silicon with under four anions."], "caution": "Some of these results are doubtful; see the notes after them.", "percent_of_stacks_with_a_gap": 100.0, "channel_gap_ev": 1.373, "values": {"electron_barrier_ev": 1.473, "hole_barrier_ev": 3.969, "insulator_gap_ev": 6.815, "density_g_cm3": 4.653, "optical_permittivity": 3.093}, "standard_errors_of_sampling": {"electron_barrier_ev": 0.122, "hole_barrier_ev": 0.159, "insulator_gap_ev": 0.127, "density_g_cm3": 0.071, "optical_permittivity": 0.038}, "standard_deviation_between_stacks_ev": 0.355, "with_the_glass_edges_from": {"r2scan": {"electron_barrier_ev": 0.627, "hole_barrier_ev": 2.523}, "hse06": {"electron_barrier_ev": 0.909, "hole_barrier_ev": 3.319}, "dielectric_dependent_pbe0_at_rest": {"electron_barrier_ev": 1.516, "hole_barrier_ev": 4.171}}, "tests_of_the_structures": {"stacks": {"calculated": 16, "passed": 14, "polarised": 2}, "cells_of_the_glass": {"calculated": 6, "passed": 6}}, "estimate_for_four_sheets": {"how": "No such stack was calculated. Four free sheets' edges are placed by the potentials at their outermost sheet's atoms, in the monolayer's line-up. They are from a 6×6 k-mesh, which can widen the gap by about 0.1 eV.", "electron_barrier_ev": 1.493, "hole_barrier_ev": 3.962, "channel_gap_ev": 1.36}, "definitions": "The barrier for holes is the channel's valence edge less the insulator's, and that for electrons is the insulator's conduction edge less the channel's. By our own rule, the glass's valence edge passes over one filled level for every 20 anions, which in oxides usually puts it 0.2 to 0.7 eV under the highest, and with nitrogen can put it further. Its conduction edge passes over up to as many empty levels that are spread over fewer than ten atoms.", "notes_on_the_results": {"caveats": ["The barriers rest on the dipoles of the film's faces, which the potential and the assumed amount of hydrogen set, and the standard errors leave that out. The potential feels no long-range field, and nothing keeps a film unpolarised. So a stack's barriers are for the film's middle, between faces whose own can differ by up to 1 eV in the stacks that count. An insulator that is grown on a sheet may meet it quite differently, and its screening of the sheet's gap isn't included."]}, "run_times": ["r²SCAN and HSE06 on the channel in our DFT code, 2 runs (3 to 12 atoms): 17 to 235 s each on 16 vCPUs (AMD EPYC, Intel Xeon).", "melt and quench of the film with PET-MAD, 16 runs (163 atoms): 2,739 to 3,248 s each on 4 vCPUs (AMD EPYC).", "relaxation of the sheet on the film with PET-MAD and D3, 16 runs (199 atoms): 315 to 907 s each on 4 vCPUs (AMD EPYC, Intel Xeon).", "r²SCAN+rVV10 relaxation of the stack in our DFT code, 16 runs (199 atoms): 102 to 354 s each on 16 vCPUs (AMD EPYC, Intel Xeon).", "melt, quench and vibrations of the glass with PET-MAD, on its energy's gradient, 6 runs (112 atoms): 3,404 to 3,529 s each on 4 vCPUs (AMD EPYC).", "r²SCAN relaxation of the glass in our DFT code, 6 runs (112 atoms): 133 to 341 s each on 16 vCPUs (AMD EPYC, Intel Xeon).", "levels of the glass in our DFT code, once with HSE06 and twice with dielectric-dependent PBE0, 6 runs (112 atoms): 190 to 817 s each on 16 vCPUs (AMD EPYC, Intel Xeon)."]}